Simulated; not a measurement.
{"formula": "PdGeBi", "space_group": "C2/m", "property": "relaxed structure and formation energy", "method": {"name": "r²SCAN+rVV10", "program": "our DFT code", "known_error": "On layered crystals in our tests, it missed measured formation enthalpies by 0.08 eV per atom and volumes by 1.9% on average. Its competing phases and elements may have used any of our builds. Put on one zero, their energies agreed within 0.13 meV per atom in nine of ten, but about one magnetic run in fifty ended in another state."}, "notes": ["The values with spin–orbit coupling rest on a further run, with no atom moved. All the others leave it out. In our tests on six compounds, our DFT code and VASP differed by 0.01 eV per atom on average in the coupling's effect on the formation energy.", "The hull is built from a list of measured and predicted phases of these elements, in the same method. Most of those were relaxed by a learned potential and then loosely by DFT, which in a few left the potential's cell as it was.", "In our tests the cohesive energies of 22 transition metals missed by 0.4 eV per atom on average, and a compound carries its elements' errors in proportion.", "Without spin–orbit coupling, which lowers free atoms of Tl, Pb, Bi and Po, the cohesive energy is too high.", "The states at the Fermi level are averaged over about 0.1 eV.", "Our list of phases has no other structure of this formula, so none was compared."], "values": {"formation_energy_eV_per_atom": -0.168, "energy_above_hull_meV_per_atom": 122, "cohesive_energy_eV_per_atom": 3.85, "band_gap_eV": 0.0, "states_at_fermi_level_per_eV_per_atom": 0.38, "unenhanced_sommerfeld_coefficient_mJ_per_K2_per_mol_of_atoms": 0.88, "density_g_per_cm3": 9.69, "volume_Å3_per_atom": 22.17, "magnetic_order": "none", "formation_energy_with_spin_orbit_eV_per_atom": -0.149, "band_gap_with_spin_orbit_eV": 0.0, "states_at_fermi_level_with_spin_orbit_per_eV_per_atom": 0.39, "dimensions_of_bonding": 2, "is_polar": false, "nearest_neighbours_Å": {"Pd–Ge": 2.5, "Pd–Bi": 2.86}, "neighbours": {"Pd": "4 Ge (1 at 2.50, 2 at 2.54 and 1 at 2.59 Å) and 3 Bi (2 at 2.86 and 1 at 2.92 Å)", "Ge": "4 Pd (1 at 2.50, 2 at 2.54 and 1 at 2.59 Å), 2 Ge at 2.90 Å and 3 Bi (2 at 3.12 and 1 at 3.17 Å)", "Bi": "3 Pd (2 at 2.86 and 1 at 2.92 Å) and 3 Ge (2 at 3.12 and 1 at 3.17 Å)"}, "shortest_distances_of_other_pairs_Å": {"Pd–Pd": 3.23, "Bi–Bi": 3.47}, "lowest_mixture_of_other_formulas": [{"formula": "PdGe", "space_group": "Pnma", "share_of_atoms": 0.667, "formation_energy_eV_per_atom": -0.434, "structure_is_from": "the Materials Project"}, {"formula": "Bi", "share_of_atoms": 0.333}], "energy_above_that_mixture_meV_per_atom": 122}, "structure": {"cell": {"a": 7.509, "b": 4.264, "c": 8.429, "beta": 99.59}, "sites": [["Pd", "4i", 0.0666, 0, 0.3278], ["Ge", "4i", 0.2497, 0, 0.6162], ["Bi", "4i", 0.3711, 0, 0.1525]], "relaxed_in": "r²SCAN+rVV10", "before_relaxation": {"source": "a calculated one from the Alexandria database", "space_group": "C2/m", "cell": {"a": 7.641, "b": 4.322, "c": 8.461, "beta": 99.41}, "sites": [["Pd", "4i", 0.0635, 0, 0.3304], ["Ge", "4i", 0.2535, 0, 0.6185], ["Bi", "4i", 0.3669, 0, 0.1505]]}}, "notes_on_the_results": {"notes": ["DFT reaches this structure both by itself and after a learned potential has taken the relaxation's first steps. No distortion of lower symmetry was looked for, except any that an order of spins or orbitals brings, so the crystal may be unstable against one.", "The strongest bonds, judged by their lengths, form layers, and the shortest contact between those is Bi–Bi at 3.47 Å.", "The formation energy is relative to fcc Pd (ferromagnetic in r²SCAN+rVV10, unlike the real metal; the moments lower that metal by about 10 meV per Pd atom), diamond Ge and rhombohedral Bi.", "No lower state came from starting with parallel spins."]}, "run_times": {"relaxation_and_ground_state": ["The learned potential PET-MAD, first guess at the structure, which DFT may not use (6 atoms): 21 s on 4 vCPUs (Intel Xeon).", "Our DFT code, r²SCAN+rVV10 single point, 3 runs (6 atoms): from 13 s (256 k-points, light settings) to 15 s (72 k-points, spin-polarised) on 4 vCPUs (Intel Xeon), summing to 42 s.", "Our DFT code, r²SCAN+rVV10 single point, 2 runs (6 atoms, 256 k-points, spin-polarised, light settings): 6 to 8 s each on 16 vCPUs (Intel Xeon).", "Our DFT code, r²SCAN+rVV10 relaxation, 5 runs (6 atoms): from 6 s (120 k-points, 4 steps) to 29 s (300 k-points, 10 steps) on 16 vCPUs, summing to 79 s.", "Our DFT code, r²SCAN+rVV10 single point with band energies (6 atoms, 324 k-points, bands at 432 k-points): 7 s on 16 vCPUs (AMD EPYC).", "Our DFT code, r²SCAN+rVV10 single point with density of states (6 atoms, 147 k-points, 1,176-point k-mesh for the density of states): 7 s on 16 vCPUs (Intel Xeon).", "Our DFT code, r²SCAN+rVV10+SOC single point with density of states (6 atoms, 147 k-points, 1,176-point k-mesh for the density of states): 28 s on 16 vCPUs (Intel Xeon).", "Together these used 40 vCPU-minutes."]}}